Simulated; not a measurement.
{"formula": "CaIrAs", "space_group": "Cmcm", "property": "orbital make-up of the electronic states", "method": {"name": "r²SCAN, with Löwdin's projections of the states", "program": "our DFT code", "known_error": "In our tests on 61 crystals, our DFT code and VASP agreed within 0.05 eV on a centre and 1 point on a share nine times in ten, but another choice of orbitals often changes a share by 10 to 60% of itself, and typically moves a centre by 0.1 eV, or by 0.3 for an early metal's d and 0.7 for a metal's p."}, "notes": ["Our DFT code projects the states on free atoms' orbitals, made orthogonal by Löwdin's method, and our own script averages over energy, so counts and shares are approximate.", "A shell's centre is the mean energy of the middle 80% of its filled states, over all its element's atoms, and its marks are the means around their 10% and 90% points. Its count includes its share of the bonds, so a formally empty shell has one too.", "Energies are from the Fermi level, and states are counted down to −12 eV, or −17 for As 4s and As 4p. A shell may have gaps between its marks, so its centre is a mean and needn't be a level. Weight in a distant band can pull a mark far out, and the centre too.", "Densities of states are of both spins, and are converged to about 5%, except beside narrow peaks and in dips. Those at the Fermi level are averaged over about 0.1 eV, so beside a steep edge they take in its tail.", "The rest of the states lies in shells that aren't named, such as most elements' outer s, or in no orbital, as between the atoms. Most metals' empty p shells aren't projected on, so their neighbours' counts and shares take in part of that weight.", "The empty d shell of Ca is projected on for the shares, and not for the counts.", "The d shell of Ca is wide enough to take in part of the neighbours' states, so its weight at the Fermi level can be too high.", "These states are calculated without spin–orbit coupling, which would split Ir 5d."], "values": {"filled_shells": {"Ir 5d": {"electrons_per_atom": 8.2, "centre_eV": -2.91, "lower_mark_eV": -5.3, "upper_mark_eV": -1.2}, "As 4s": {"electrons_per_atom": 1.7, "centre_eV": -12.13, "lower_mark_eV": -13.0, "upper_mark_eV": -7.9}, "As 4p": {"electrons_per_atom": 4.0, "centre_eV": -4.27, "lower_mark_eV": -6.4, "upper_mark_eV": -1.3}}, "states_at_the_fermi_level_per_eV_per_atom": 0.29, "mean_states_per_eV_per_atom_in_ranges_from_the_fermi_level": {"−1.5 to 0 eV": 0.48, "−0.3 to 0 eV": 0.23, "0 to 0.3 eV": 0.45, "0 to 1.5 eV": 0.4}, "shares_at_the_fermi_level_percent": {"Ir 5d": 35, "Ca 3d": 22, "As 4p": 21, "As 4s": 2, "the rest": 20}, "states_at_the_fermi_level_per_eV_per_atom_of_its_element": {"Ca 3d": 0.19, "Ir 5d": 0.3, "As 4s": 0.015, "As 4p": 0.18}}, "structure": {"cell": {"a": 3.738, "b": 10.729, "c": 5.677}, "sites": [["Ca", "4c", 0, 0.3145, 0.25], ["Ir", "4a", 0, 0, 0], ["As", "4c", 0, 0.5974, 0.25]], "relaxed_in": "r²SCAN", "starting_structure": "a calculated one from the Alexandria database"}, "ground_state": {"method": "r²SCAN", "program": "our DFT code", "energy_above_hull_meV_per_atom": 35, "magnetic_order": "none"}, "notes_on_the_results": {"notes": ["Within 1.5 eV of the Fermi level the density of states, per eV and atom and averaged over about 0.1 eV, is highest (0.97) at −1.20 eV. Within 1.5 eV of the Fermi level it is lowest (0.21) at −0.10 eV."]}, "run_times": {"this_property": ["Our DFT code, r²SCAN single point with density of states, 2 runs (6 atoms, 600 k-points, 4,332-point k-mesh for the density of states): 19 to 20 s each on 16 vCPUs (AMD EPYC).", "Of these, the runs added for the analysis of the shells (methods run: r²SCAN) used 5.3 vCPU-minutes.", "Of these, the runs added for the analysis of the Fermi level (methods run: r²SCAN) used 5.1 vCPU-minutes.", "A calculation may also rest on runs that weren't added for it."]}}